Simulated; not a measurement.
{"formula": "BaCaMgTe3", "space_group": "Cmcm", "property": "orbital make-up of the electronic states", "method": {"name": "r²SCAN+rVV10, with Löwdin's projections of the states", "program": "our DFT code", "known_error": "In our tests on 61 crystals, our DFT code and VASP agreed within 0.05 eV on a centre and 1 point on a share nine times in ten, but another choice of orbitals often changes a share by 10 to 60% of itself, and typically moves a centre by 0.1 eV, or by 0.3 for an early metal's d and 0.7 for a metal's p."}, "notes": ["Our DFT code projects the states on free atoms' orbitals, made orthogonal by Löwdin's method, and our own script averages over energy, so counts and shares are approximate.", "A shell's centre is the mean energy of the middle 80% of its filled states, over all its element's atoms, and its marks are the means around their 10% and 90% points. Its count includes its share of the bonds, so a formally empty shell has one too.", "Energies are from the valence-band top, and states are counted down to −17 eV. A shell may have gaps between its marks, so its centre is a mean and needn't be a level. Weight in a distant band can pull a mark far out, and the centre too.", "The shares of the highest filled and the lowest empty state are means over any states that are degenerate with them. Those within 0.3 eV can differ, since a flatter band nearby can outweigh that state.", "The rest of the states lies in shells that aren't named, such as most elements' outer s, or in no orbital, as between the atoms. Most metals' empty p shells aren't projected on, so their neighbours' counts and shares take in part of that weight.", "The empty d shells of Ba and Ca are projected on for the shares, and not for the counts.", "The d shells of Ba and Ca are wide enough to take in part of the neighbours' states, so their weight in the filled states can be too high.", "These states are calculated without spin–orbit coupling, which would split Ba 5p and Te 5p.", "The remaining notes are on the crystal's structure and ground state.", "The gap in r²SCAN+rVV10 is typically 20 to 30% too narrow, by our tests.", "With spin–orbit coupling a gap in r²SCAN+rVV10 is usually too narrow, so it needn't be nearer the real one than the gap without."], "structure": {"cell": {"a": 4.603, "b": 15.197, "c": 11.706}, "sites": [["Ba", "4c", 0, 0.247, 0.25], ["Ca", "4a", 0, 0, 0], ["Mg", "4c", 0, 0.5295, 0.25], ["Te", "4c", 0, 0.9222, 0.25], ["Te", "8f", 0, 0.3612, 0.563]], "relaxed_in": "r²SCAN+rVV10", "starting_structure": "a calculated one from the Open Quantum Materials Database"}, "values": {"filled_shells": {"Ba 5p": {"electrons_per_atom": 6.0, "centre_eV": -13.1, "lower_mark_eV": -13.2, "upper_mark_eV": -12.8}, "Te 5s": {"electrons_per_atom": 1.9, "centre_eV": -10.02, "lower_mark_eV": -10.6, "upper_mark_eV": -9.2}, "Te 5p": {"electrons_per_atom": 5.3, "centre_eV": -1.58, "lower_mark_eV": -3.0, "upper_mark_eV": -0.6}}, "shares_within_0.3_eV_of_the_valence_band_top_percent": {"Te 5p": 93, "Ba 5d": 3, "Ca 3d": 1, "the rest": 2}, "shares_within_0.3_eV_of_the_conduction_band_bottom_percent": {"Ba 5d": 57, "Ca 3d": 24, "Te 5p": 3, "Te 5s": 1, "the rest": 15}, "shares_of_the_highest_filled_state_percent": {"Te 5p": 97, "Ba 5d": 1, "the rest": 1}, "shares_of_the_lowest_empty_state_percent": {"Ba 5d": 58, "Ca 3d": 25, "Te 5p": 1, "Te 5s": 1, "the rest": 15}}, "ground_state": {"method": "r²SCAN+rVV10", "program": "our DFT code", "energy_above_hull_meV_per_atom": 24, "magnetic_order": "none"}, "notes_on_the_results": {"notes": ["The highest energy at which Ba 5p holds most of the states is −12.90 eV, and the next band begins 2.00 eV above that."]}, "run_times": {"this_property": ["Our DFT code, r²SCAN+rVV10 single point with density of states, 2 runs (12 atoms, 108 k-points, 845-point k-mesh for the density of states): 39 to 46 s each on 16 vCPUs (AMD EPYC).", "Of these, the runs added for the analysis of the shells (methods run: r²SCAN+rVV10) used 10 vCPU-minutes.", "Of these, the runs added for the analysis of the band edges (methods run: r²SCAN+rVV10) used 12 vCPU-minutes.", "A calculation may also rest on runs that weren't added for it."]}}